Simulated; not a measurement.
{"formula": "Ca4ScHf3As8", "space_group": "R-3m", "property": "electric field gradients and quadrupole couplings", "method": {"name": "r²SCAN", "program": "dft", "known_error": "In our tests on 74 crystals, 83 quadrupole couplings of various elements lay typically 10% from the measured ones, and within 25% four times in five, though small ones can be far off."}, "notes": ["The gradients are for atoms at rest. Vzz is the tensor's principal value of largest size. A coupling is the size of eQVzz/h, for the isotope's tabulated quadrupole moment Q (Stone, IAEA, INDC(NDS)-0833, 2021). A site's number counts its element's sites in the structure's order.", "Spin–orbit coupling is left out, which can move the gradients at and beside Hf. In our tests it moved some heavy elements' by next to nothing, and Bi's in Bi₂Se₃ by over half."], "caution": "Some of these results are doubtful; see the notes after them.", "values": {"sites": {"Ca1": {"Vzz_1e21_V_per_m2": -0.11, "asymmetry": 0.0, "isotope": "43Ca", "quadrupole_coupling_size_MHz": 0.106, "highest_NQR_line_MHz": 0.023}, "Ca2": {"Vzz_1e21_V_per_m2": -0.21, "asymmetry": 0.41, "isotope": "43Ca", "quadrupole_coupling_size_MHz": 0.212, "highest_NQR_line_MHz": 0.045}, "Sc": {"Vzz_1e21_V_per_m2": -0.68, "asymmetry": 0.0, "isotope": "45Sc", "quadrupole_coupling_size_MHz": 3.61, "highest_NQR_line_MHz": 0.773}, "Hf": {"Vzz_1e21_V_per_m2": 3.92, "asymmetry": 0.92, "isotope": "177Hf", "quadrupole_coupling_size_MHz": 320, "highest_NQR_line_MHz": 62.3}, "As1": {"Vzz_1e21_V_per_m2": -1.75, "asymmetry": 0.0, "Vzz_axis": "along c", "isotope": "75As", "quadrupole_coupling_size_MHz": 13.1, "highest_NQR_line_MHz": 6.57}, "As2": {"Vzz_1e21_V_per_m2": -1.37, "asymmetry": 0.63, "Vzz_axis": "at 62° to its shortest bond (to Hf)", "isotope": "75As", "quadrupole_coupling_size_MHz": 10.3, "highest_NQR_line_MHz": 5.51}}}, "structure": {"cell": {"a": 7.902, "c": 20.319}, "sites": [["Ca", "3a", 0, 0, 0], ["Ca", "9e", 0.5, 0, 0], ["Sc", "3b", 0, 0, 0.5], ["Hf", "9d", 0.5, 0, 0.5], ["As", "6c", 0, 0, 0.2411], ["As", "18h", 0.1652, 0.8348, 0.0923]], "relaxed_in": "r²SCAN", "starting_structure": "a calculated one from the Alexandria database"}, "ground_state": {"method": "r²SCAN", "program": "dft", "energy_above_hull_meV_per_atom": 10, "magnetic_order": "none"}, "notes_on_the_results": {"notes": ["At As1, a coarser mesh of k-points changes the gradient by 6%.", "At As2, a coarser mesh of k-points changes the gradient by 9%.", "By Löwdin's projections, As1's p orbital along the axis of Vzz holds 1.36 electrons, and the two across it 1.34 each on average; As2's p orbital along the axis of Vzz holds 1.37 electrons, and the two across it 1.35 each on average. These counts move charge from anions to cations, so they compare only between sites with like neighbours, and to about 0.03 electron. In our tests an imbalance of under 0.2 electron followed the gradient poorly.", "At Ca1, Ca2, Sc and Hf, a coarser mesh of k-points may change the gradient by up to a quarter, or by 0.04 × 10²¹ V/m² where it is small.", "Where the asymmetry is near 1, Vzz's sign and axis say little."]}, "run_times": {"this_property": ["r²SCAN single point with electric field gradients, 2 runs (16 atoms): 13 s (320 k-points) and 31 s (8×8×8 k-mesh) on 16 vCPUs (Intel Xeon).", "r²SCAN single point (16 atoms, 700 k-points): 51 s on 16 vCPUs (Intel Xeon).", "Together these used 25 vCPU-minutes."]}}